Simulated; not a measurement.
{"formula": "Ba2AlNbO6", "space_group": "Fm-3m", "property": "point defect", "of": {"defect": "Al vacancy"}, "method": {"name": "r²SCAN supercell at one k-point, searched from several starting structures in PBEsol, corrected for its size, and set against HSE06's band edges", "program": "VASP 6.6.1, with our DFT code for the band edges and the permittivity, and pydefect 0.10.1 for the correction"}, "notes": ["At a charge of −1 or above, the vacancy's holes can bond the anions around it in many ways. So further starting structures brought those anions together, or moved one towards the empty site. The most promising new structures, if any, were also relaxed in r²SCAN, and count where it finds them clearly lower. A still lower one isn't ruled out.", "Only the nearest neighbours are listed, so longer bonds may be left out. In such a compound of Nb, HSE06's gap may be too wide as well as too narrow, and the levels' depths err with it. The edges' error also passes into the formation energies of charged states, and of those with a shallow or localised carrier.", "The remaining notes are on the crystal's structure and ground state.", "In a wide-gap oxide of Ti, V, Nb, Ta, Mo or W, the gap in r²SCAN is typically 0 to 15% below the measured edge of absorption, by our tests."], "structure": {"cell": {"a": 7.976}, "sites": [["Ba", "8c", 0.25, 0.25, 0.25], ["Al", "4a", 0, 0, 0], ["Nb", "4b", 0.5, 0.5, 0.5], ["O", "24e", 0.2476, 0, 0]], "relaxed_in": "r²SCAN", "starting_structure": "a calculated one from the Alexandria database"}, "values": {"host_band_gap_eV": 4.49, "stable_charges": null, "transition_levels": [{"charges": "-1/-3", "above_valence_band_eV": null, "below_conduction_band_eV": null}], "formation_energy_with_fermi_level_at_valence_band_top_eV": {"+2": null, "-1": null, "-3": 7.87}, "formation_energy_with_fermi_level_in_mid_gap_eV": 1.14, "growth_for_these_energies": {"favours_the_defect": "most", "chemical_potentials_from_elements_at_0_K_eV": {"Al": -7.07}, "in_equilibrium_with": ["the phases into which the crystal would decompose, in its place", "O₂ gas at 1000 K and 1 bar", "solid BaAl₂O₄ from the Materials Project", "solid Ba₅Nb₄O₁₅ from the Materials Project", "solid Ba₄AlNbO₈ (structure by analogy)"]}, "opposite_growth": {"chemical_potentials_from_elements_at_0_K_eV": {"Al": -2.15}, "in_equilibrium_with": ["the phases into which the crystal would decompose, in its place", "solid BaAl₂O₄ from the Materials Project", "solid Ba₅Nb₄O₁₅ from the Materials Project", "solid Ba₄AlNbO₈ (structure by analogy)", "solid Ba₇Nb₆O₂₁ (structure by analogy)"], "adds_to_formation_energy_eV": 4.92}}, "ground_state": {"method": "r²SCAN", "program": "our DFT code", "energy_above_hull_meV_per_atom": 10, "magnetic_order": "none"}, "notes_on_the_results": {"notes": ["Charges from +3 to −3 were calculated, in a supercell of 60 atoms whose images lie 9.8 Å apart. There, at one mean-value k-point, away from Γ, VASP relaxed 35 defect structures with PBEsol, and then, with r²SCAN, the best at each charge that the defect held. A relaxation stops, often at its first step in the second functional, once it is predicted to gain under 4 meV more in the first or 8 meV in the second, and that gain is counted. One that runs out of steps may have up to 50 meV left. The size correction (after Kumagai and Oba) uses a static permittivity of 28.", "Aligned by the mean electrostatic potential, HSE06's valence-band top lies 0.78 eV below r²SCAN's, and its conduction-band bottom 0.31 eV above r²SCAN's, whose gap is 3.40 eV with the supercell's settings. Unless it is said below, a deep level stays put while those edges move, so its depth changes by that edge's shift.", "The level (−1/−3) isn't given: a further hole may well be held like the one before it, but this method can't show how deeply.", "At a charge of −3, its 6 nearest O (at first 1.97 Å away) move about 0.2 Å outwards. At a charge of +2, with one unpaired electron and 82% of the atoms' spin on three O, one O atom nearby moves 1.6 Å towards the site, and then has 2 O at 1.37 Å.", "At a charge of +1 it or the atoms near it can rearrange, but the best such structure that was found misses being stable by 0.00 eV where it comes nearest: one O atom nearby moves 1.6 Å towards the site, and then has 2 O at 1.47 Å.", "These energies put the crystal 10 meV per atom above its competing phases of other formulas, which is within the functional's error, so it is taken as level with them, which narrows the chemical potentials' range or fixes them.", "Where this defect's charge is +2 or +1, an atom has left its site, or a carrier lies some way off, so the defect has no clear centre. The size correction's point charge is then put at whichever of several places, among the defect's parts, makes the correction largest. One point charge describes so extended a defect only roughly, so those energies and their levels are less sure.", "With the Fermi level at the valence-band top, Nb on Al's site and a distant vacancy of Nb together may cost less, so there this vacancy may turn into such a pair. Whether a charge more positive than −1 is stable isn't known, since that turns on an energy that this method can't give.", "These numbers aren't settled, and are only for information. The charges that came out stable are +2 and −3. With the Fermi level at the valence-band top, the formation energy came out at 4.28 eV at a charge of +1, 5.38 eV at 0 and 6.95 eV or less at −1. A bound isn't a run's energy, but that of the next charge with a weakly bound carrier added.", "With the Fermi level at the valence-band top, the formation energy is 7.07 eV at a charge of −2. By these runs that charge is never stable.", "O₂ is taken as no richer than at 1000 K and 1 bar, and all else is at 0 K. With the Fermi level less than 1.86 eV below the conduction-band bottom its energy is below zero, so it would form until it had pushed the Fermi level back.", "At one or more charges, the potentials at the distant atoms, on which the correction for the supercell's size is aligned, disagree among themselves. So that correction is unusually uncertain there, and the values that it's likeliest to spoil aren't given."], "on_the_method": {"known_error": "This sort of defect wasn't checked systematically, but donors' levels deeper than 0.1 eV were 0.4 eV from measured ones on average, and anion vacancies' 0.6 eV; formation energies were 0.5 eV off for Schottky and Frenkel pairs, nearly all in halides, and a like calculation of neutral oxygen vacancies was 0.8 eV off."}}, "run_times": {"this_property": ["Our DFT code, r²SCAN single point (10 atoms, 4×4×4 k-mesh): 4 s on 4 vCPUs (AMD EPYC).", "Our DFT code, HSE06 single point (10 atoms, 4×4×4 k-mesh): 10 s on 16 vCPUs (AMD EPYC).", "Our DFT code, r²SCAN single point with band energies (10 atoms, 5×5×5 k-mesh, bands at 4 k-points): 6 s on 4 vCPUs (AMD EPYC).", "Our DFT code, r²SCAN DFPT Γ-point phonons, permittivity and Born charges with their ground state (10 atoms, 4×4×4 k-mesh, further k-points of its own for the field's response): 22 s on 4 vCPUs (AMD EPYC).", "pydefect, finite-size charge corrections, 41 runs: 2 to 4 s each on 4 vCPUs, summing to 91 s.", "Its runs, timed or not, include those on the perfect crystal, and any on an element, but not those behind its hull of competing phases."]}}